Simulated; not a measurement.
{"formula": "Y2PdSn6", "space_group": "Cmmm", "property": "Bader charges", "method": {"name": "r²SCAN, with Bader's analysis of the density", "program": "our DFT code", "known_error": "In our tests on over 100 crystals, our DFT code's and VASP's mean charges of an element differed by 0.01 e in the median, and by about 0.3 e at most, in perchlorates, where our DFT code's match a calculation with all the electrons."}, "notes": ["Sites are numbered by element in the order of the structure's list, and are given only where an element's atoms differ by 0.05 e or more.", "A Bader charge is not an oxidation state: in a salt it's usually smaller, and in an alloy it also counts how the atoms share the space.", "Our own script averages the atoms' charges, and gives any maximum of the density on a bond between two like atoms of a non-metal or metalloid to those atoms.", "Electrons between the atoms, as in an electride, count as an atom's unless the density has a maximum there.", "The values leave out spin–orbit coupling."], "structure": {"cell": {"a": 4.376, "b": 23.092, "c": 4.454}, "sites": [["Y", "4i", 0, 0.1779, 0], ["Pd", "2c", 0.5, 0, 0.5], ["Sn", "4i", 0, 0.4283, 0], ["Sn", "4j", 0, 0.0736, 0.5], ["Sn", "4j", 0, 0.2932, 0.5]], "relaxed_in": "r²SCAN", "starting_structure": "a calculated one from the Open Quantum Materials Database"}, "values": {"mean_charges_e": {"Y": 1.56, "Pd": -0.85, "Sn": -0.38}, "charges_of_unlike_sites_e": {"Sn1": -0.07, "Sn2": -0.06, "Sn3": -1.0}, "mean_basin_volumes_Å3": {"Y": 17.3, "Pd": 20.6, "Sn": 28.3}}, "ground_state": {"method": "r²SCAN", "program": "our DFT code", "energy_above_hull_meV_per_atom": 0, "magnetic_order": "none"}, "run_times": {"this_property": ["Our DFT code, r²SCAN single point with Bader charges (9 atoms, 480 k-points): 43 s on 4 vCPUs (AMD EPYC)."]}}